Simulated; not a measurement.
{"formula": "B3S3Br3", "space_group": "P2_1/c", "property": "refractive index and optical absorption", "method": {"name": "r²SCAN+rVV10 by independent particles, moved to HSE06's gap, without excitons, local fields, phonons or spin–orbit coupling", "program": "dft", "known_error": "In our tests on three crystals of molecules or rare-gas atoms the refractive index was 6 to 9% too high, partly because their relaxed cells are denser than the measured ones."}, "notes": ["Local fields, which are strong in a molecule or a molecular ion, would lower the index most along its bonds, and can halve the birefringence.", "The onsets rest on HSE06's gap, which is too narrow in such crystals, and leave out excitons, which lower a real edge and so take back much of that error, or reverse it. In our two tests, that gap lay 0.3 and 0.4 eV above the measured edge of absorption.", "Coordinates of k are in the reciprocal axes of the conventional cell.", "The remaining notes are on the crystal's structure and ground state.", "In a crystal of molecules, the gap in r²SCAN+rVV10 was typically 35 to 45% narrower than by G₀W₀ in our tests."], "caution": "The crystal's structure or ground state is in some doubt; see the notes after the results.", "structure": {"cell": {"a": 13.722, "b": 4.012, "c": 17.822, "beta": 115.57}, "sites": [["B", "4e", 0.1214, 0.2096, 0.1664], ["B", "4e", 0.2612, 0.0296, 0.5941], ["B", "4e", 0.3345, 0.0221, 0.7746], ["S", "4e", 0.132, 0.2159, 0.5707], ["S", "4e", 0.2155, 0.2825, 0.273], ["S", "4e", 0.3704, -0.0879, 0.6919], ["Br", "4e", 0.0121, 0.5079, 0.3477], ["Br", "4e", 0.2869, -0.0594, 0.4983], ["Br", "4e", 0.4429, -0.083, 0.8841]], "relaxed_in": "r²SCAN+rVV10", "starting_structure": "a calculated one from the Materials Project"}, "values": {"refractive_index_at_long_wavelengths": 1.94, "electronic_permittivity": 3.76, "refractive_index_at_589_nm": 2.0, "refractive_index_at_589_nm_by_polarisation": {"along b": 1.8, "at 11° from a": 2.06, "at 15° from c": 2.13}, "birefringence_at_long_wavelengths": 0.292, "birefringence_at_589_nm": 0.327, "abbe_number": 22, "onset_of_direct_absorption_at_1_per_μm_eV": 4.63, "onset_above_band_gap_eV": 0.22, "onset_of_direct_absorption_at_10_per_μm_eV": 4.78, "direct_absorption_at_589_nm_per_μm": 0, "efficiency_of_an_ideal_solar_cell_0.5_μm_thick_by_direct_absorption_percent": 0.0}, "ground_state": {"method": "r²SCAN+rVV10", "program": "dft", "energy_above_hull_meV_per_atom": 0, "magnetic_order": "none"}, "notes_on_the_results": {"notes": ["Every transition is moved up by 0.77 eV, which makes the least direct gap 4.48 eV, as in HSE06. The band gap in HSE06 is 4.41 eV, and without phonons nothing is absorbed between the two.", "The transition across r²SCAN+rVV10's least direct gap, at the zone-boundary point k = (0.5, 0, 0), is weak: its Kane energy 2|p|²/m is 0.03 eV, as a mean over polarisations. The first transition at that point whose mean Kane energy is 1 eV or more lies 0.33 eV higher.", "The polarisations' onsets lie close together: their spread, from where one reaches 1 per μm to where all do, is 0.07 eV.", "Up to 11 eV, the mean ε₂, smoothed by 0.1 eV, has peaks of 9.1 at 5.1 eV, 5.8 at 8.8 eV and 6.2 at 9.8 eV.", "The remaining notes are on the crystal's structure and ground state.", "The crystal's relaxation moved far from the starting structure."]}, "run_times": {"this_property": ["HSE06 single point with band energies (36 atoms, 15 k-points, bands at 9 k-points): 32 s on 32 vCPUs (Intel Xeon).", "r²SCAN+rVV10 single point with independent-particle optics (36 atoms, 24 k-points, 12-point k-mesh for the optics, 257 bands, k·p interpolation between the k-points): 31 s on 16 vCPUs (AMD EPYC).", "r²SCAN+rVV10 single point with independent-particle optics (36 atoms, 24 k-points, 1 k-point for the optics, 81 empty bands): 44 s on 16 vCPUs (Intel Xeon).", "Together these used 37 vCPU-minutes."]}}